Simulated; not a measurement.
{"formula": "MgVO2", "space_group": "R-3m", "property": "band gap and magnetic moments under pressure", "method": {"name": "r²SCAN+U (U = 1 eV on V), from cells of slightly less and more volume with the shape and atoms relaxed, at 0 K", "program": "dft", "known_error": "In our tests of r²SCAN on nine mostly stiff crystals without moments, the gap's dE/d ln V was on average 1.0 eV from the measured one and its dE/dP 7 meV per GPa, though a soft crystal's error per GPa can be many times that, and those tests say nothing of a magnet's slopes."}, "notes": ["The remaining notes are on the crystal's structure and ground state.", "In our tests on oxides, the gap in r²SCAN with a U missed measured ones by 0.5 eV on average, and was about as often too wide as too narrow.", "r²SCAN+U can choose the wrong magnetic order, or give one to a crystal that really has none."], "caution": "The crystal's structure or ground state is in some doubt; see the notes after the results.", "values": {"gap_slope_with_pressure_meV_per_GPa": 34.2, "gap_slope_with_log_volume_eV": -5.97, "least_direct_gap_slope_with_log_volume_eV": -6.4, "log_moment_slope_with_log_volume": 0.3, "hydrostatic_bulk_modulus_GPa": 174}, "structure": {"cell": {"a": 2.988, "c": 14.992}, "sites": [["Mg", "3a", 0, 0, 0], ["V", "3b", 0, 0, 0.5], ["O", "6c", 0, 0, 0.2543]], "relaxed_in": "r²SCAN+U (U = 1 eV on V)", "starting_structure": "a calculated one from the Open Quantum Materials Database"}, "ground_state": {"method": "r²SCAN+U", "program": "dft", "energy_above_hull_meV_per_atom": 0, "band_gap_eV": 2.43, "magnetic_order": "antiferromagnetic"}, "notes_on_the_results": {"notes": ["With 2% less and more volume (steps of 0.02 in ln V), and the shape and atoms relaxed, in the same magnetic order, the pressure changes by +3.63 and −3.34 GPa, which is a bulk modulus of 174 GPa. Each 1% of volume changes a by 0.37% and c by 0.27%.", "The r²SCAN+U gap changes by +121 meV when squeezed and by −118 meV when stretched, so dE/d ln V is −5.97 eV and dE/dP is 34.2 meV per GPa.", "The least direct gap changes by +130 meV when squeezed and by −126 meV when stretched, so its dE/d ln V is −6.40 eV and its dE/dP is 36.7 meV per GPa.", "The integral of the spin density's size, which is 0.70 μB per atom, changes by −0.62% when squeezed and by +0.59% when stretched, so d ln m/d ln V is 0.30.", "The remaining notes are on the crystal's structure and ground state.", "The lowest calculated mixture of competing phases rests on the fitted energy of V, with which that metal's compounds are usually off by 0.1 eV for each of its atoms, and seldom by over 0.3. Alloys and other metal-rich compounds of V are left out in r²SCAN+U, and one of them might lower the mixture.", "A non-collinear magnetic order, of which none was calculated, is likely to be lower.", "In its magnetic order, a distortion strains the crystal by up to 0.5% and shifts atoms by up to 0.05 Å, which is averaged out in the structure that is given."]}, "run_times": {"this_property": ["r²SCAN+U relaxation in a fixed cell, 7 runs (16 atoms, 240 k-points, spin-polarised): from 21 s (1 step) to 1.7 min (4 steps) on 16 vCPUs, summing to 5.4 min.", "r²SCAN+U single point with band energies, 3 runs (16 atoms, 240 k-points, bands at 70 k-points, spin-polarised): 22 to 38 s each on 16 vCPUs, summing to 86 s.", "Together these used 1.8 vCPU-hours."]}}